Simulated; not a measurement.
{"formula": "Fe2Rh4ZnGa", "space_group": "P4/mmm", "property": "surface energy and work function", "of": {"face": "(0 0 1)", "termination": "half a plane of FeZn, with 2 Rh at 1.50 Å beneath it as cut"}, "method": {"name": "r²SCAN on a slab", "program": "dft", "known_error": "In our r²SCAN tests on four faces of Fe and Ni, work functions were 0.25 to 1.0 eV too low, and Fe's mean surface energy matched measurement; other magnets' are untested."}, "notes": ["The slab was started in the crystal's magnetic order, and no other was tried at the face.", "The surface stress is rough: in our test on one face of a metal, it went from 0.8 to 1.9 N/m with the mesh and the thickness.", "The moments are sizes, for each element's outermost atoms, however deep those lie. Each is within a sphere whose radius is about 0.4 of its atom's shortest bond, so a change in that bond at the face changes the value by that alone.", "The cut leaves half of one plane on each side, and a face that ends in a whole plane can have very different values.", "The slab is bare and stoichiometric. A learned potential (PET-OMat) chose its cut and starting positions, from which r²SCAN relaxed it. A reconstruction may have been missed, and no other thickness was tried.", "The remaining notes are on the crystal's structure and ground state.", "r²SCAN can give a metal moments that are too large, or that the real one lacks, and can choose the wrong order."], "structure": {"cell": {"a": 4.222, "c": 5.973}, "sites": [["Fe", "1a", 0, 0, 0], ["Fe", "1d", 0.5, 0.5, 0.5], ["Rh", "4i", 0, 0.5, 0.2485], ["Zn", "1b", 0, 0, 0.5], ["Ga", "1c", 0.5, 0.5, 0]], "relaxed_in": "r²SCAN", "starting_structure": "a calculated one from the Open Quantum Materials Database", "slab": {"atoms": 32, "thickness_A": 11.9, "surface_cell": {"a": 5.97, "b": 5.97, "gamma": 90.0}}}, "values": {"surface_energy_J_per_m2": 2.63, "work_function_eV": 4.24, "tensile_surface_stress_averaged_over_directions_N_per_m": 2.3, "outer_atoms_move_out_from_slab_middle_A": {"Fe": -0.21, "Zn": -0.13}, "moment_within_spheres_of_topmost_atoms_μB": {"Fe": 3.45, "Rh": 0.68}, "their_moment_within_spheres_in_the_crystal_μB": {"Fe": 3.43, "Rh": 0.64}}, "ground_state": {"method": "r²SCAN", "program": "dft", "energy_above_hull_meV_per_atom": 0, "magnetic_order": "ferromagnetic"}, "notes_on_the_results": {"notes": ["The cut breaks 22.4 Fe–Rh (2.59 Å), 22.4 Rh–Zn (2.59 Å), 16.8 Fe–Zn (2.99 Å), 11.2 Rh–Rh (3.00 Å) and 5.6 Fe–Ga (2.99 Å) bonds per nm², for the two new faces together.", "Another cut of this face gives 2.51 J/m², as the mean of its two sides."]}, "run_times": {"this_property": ["The learned potential PET-OMat, first guess at the structure, which DFT may not use (8 atoms): 10 s on 4 vCPUs (Intel Xeon).", "The learned potential PET-OMat, screening and relaxations of candidate slabs, 4 runs (at most 96 atoms): from 21 s (1 face) to 2.2 min (13 faces) on 16 vCPUs, summing to 4.0 min.", "r²SCAN relaxation in a fixed cell, 6 runs (spin-polarised, cell with vacuum): from 24 s (16 atoms, 81 k-points, 4 steps) to 2.2 min (24 atoms, 45 k-points, 5 steps) on 16 vCPUs, summing to 7.5 min.", "r²SCAN single point, 11 runs (spin-polarised): from 9 s (8 atoms, 1,859 k-points) to 3.1 min (48 atoms, 56 k-points, cell with vacuum) on 16 vCPUs, summing to 15 min.", "Together these used 7.0 vCPU-hours.", "These runs were for 6 cuts of its faces together."]}}